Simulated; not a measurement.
{"fragment": "SiBr2CH3", "formula": "SiCH3Br2", "face": "Mo₃Si(110)", "about": "Part of a network of reactions for the thermal atomic layer deposition of Mo3Si on itself. The slab was cut from the crystal at rev-vdW-DF2's lattice (a = 4.891 Å), and is 6.7 Å thick, with its lowest 44% of atoms held and Si outermost. In rev-vdW-DF2 it had the lowest surface energy of 15 endings of 5 low-index faces that aren't polar, each in its smallest cell, at chemical potentials midway between those of the film's equilibria with its two neighbouring solids. In rev-vdW-DF2's tests of this slab with Cl, CO and an adatom, a finer k-mesh than the energies' moved an energy of adsorption by up to 0.008 eV (0.5%), a wider cell (where the site was the same) by 0.005 eV (0.3%), and more held layers by 0.05 eV (3.1%), where the percentages are of those energies' mean size.", "method": "Plane-wave PAW DFT. rev-vdW-DF2 made the structures and vibrations, from starts that learned potentials proposed, and r²SCAN+rVV10, optB88-vdW and RPBE are single points on those structures. optB88-vdW is close kin to rev-vdW-DF2, so their agreement shows little, and RPBE has no dispersion, so it binds large fragments too weakly. A star marks what is adsorbed. Each fragment is alone in its cell on a clean face, where a film that grows is crowded and rough. Energies are electronic, with no zero-point energy unless they say so. The slab is Mo48Si24, with its lowest 32 atoms held, in a cell of 1.35 nm² by 25 Å, with a dipole correction. Its k-mesh is 2×2 shifted for structures and 3×3 shifted for energies, which are extrapolated from a Gaussian smearing of 0.2 eV. Each energy had a search for lower electronic states. rev-vdW-DF2's also tested for a magnet, and the other methods have spin only where it found one. Free molecules and solids were relaxed in rev-vdW-DF2 too, in cells and meshes of their own, and each method has one cutoff for them and the slab. Atoms count as bonded within 1.22 times the sum of their covalent radii plus 0.1 Å, and hollows of different stacking aren't told apart. Wavenumbers are with the slab held still, so by the reduced mass the stretch of a bond to one of its atoms is too low, by up to about half where that atom is much the lighter.", "search": "The learned potential PET-MAD relaxed 112 starts, which were made by docking it at random sites. It then tried 64 changes to the lowest. Another learned potential relaxed 144 more starts. DFT relaxed 3 of the proposed structures.", "known_errors": ["Against 9 binding energies of H, O and small molecules on Ru, Rh and Ir, derived from measurements, the mean absolute error was 0.33 eV (29% of the mean size) in rev-vdW-DF2, 0.49 (43%) in r²SCAN+rVV10, 0.33 (29%) in optB88-vdW and 0.29 (25%) in RPBE. In rev-vdW-DF2, all of them were too strong. RPBE's error is mostly that of NH₃ and two alkanes, which it binds too weakly or not at all. In rev-vdW-DF2, 7 differences between them of over 0.2 eV (0.61 on average) were 25% off, and 100% had the right sign. So rev-vdW-DF2 missed our pass mark (0.2 eV and 25%, with differences under 50% off and 85% right in sign). Trends between faces are barely tested. No measured case had a halogen, a precursor or a large ligand, or was on Mo or a compound.", "A random 75 early fragments were searched again, about three times as hard and from another seed. In rev-vdW-DF2 that found a state over 0.1 eV lower (3% of a mean formation energy) in 6 of them, by at most 0.8 eV. The larger ones among them had had about 50 to 65 starts on PET-MAD, where later ones have 112."], "first_starts_that_became_something_else_on_PET-MAD": {"SiBrCH3* + Br*": 15, "SiCH3* + 2 Br*": 9}, "formation_energy_eV": {"reaction": "CH4(g) + SiH4(g) + 2 HBr(g) → SiBr2CH3* + 3.5 H2(g)", "rev-vdW-DF2": -2.95, "r²SCAN+rVV10": -2.93, "optB88-vdW": -3.0, "RPBE": -1.63, "range": "1.37 eV, 52% of their mean size (0.07 eV without RPBE)", "signs": "agree"}, "in_rev-vdW-DF2": {"bonded": "Si to 1 Mo; Br to 1 Mo (×2)", "bonds_to_the_slab_Å": {"Si5–Mo(s)": [2.46], "Br6–Mo(s)": [2.88], "Br7–Mo(s)": [2.88]}, "own_bonds_Å": {"C1–H2": 1.1, "C1–H3": 1.1, "C1–H4": 1.1, "C1–Si5": 1.88, "Si5–Br6": 2.45, "Si5–Br7": 2.45}, "bader_charge_e": -0.35, "bader_charges_e": {"C1": -0.72, "H2": 0.03, "H3": 0.03, "H4": 0.03, "Si5": 1.4, "Br6": -0.57, "Br7": -0.57}, "work_function_eV": {"clean": 4.7, "with_it": 4.57}, "d_band_centre_of_the_bonded_atoms_when_clean_eV": -0.28, "largest_move_of_a_slab_atom_Å": 0.14, "wavenumbers_cm-1": "45 53 54 75 99 117 132 154 179 215 243 298 673 750 750 1217 1390 1391 2938 3019 3033", "poses_and_their_eV_above_it_on_the_structures_mesh": [["Si to 1 Mo; Br to 1 Mo (×2)", 0.0], ["Si to 1 Mo; Br to 1 Mo", 0.1]], "structure_Å": "C1 0.00 0.00 3.49; H2 0.37 0.51 4.39; H3 0.36 -1.04 3.49; H4 -1.10 0.00 3.50; Si5 0.59 0.83 1.91; Br6 -0.14 3.13 2.35; Br7 3.00 0.92 2.35; Mo(s) 0.27 0.38 -0.49; Mo(s) -0.58 3.40 -0.48; Mo(s) 3.39 0.59 -0.48"}, "run_times": ["a search for a fragment's poses with the learned potential PET-MAD (79 atoms): 417 s on 16 vCPUs (AMD EPYC).", "relaxations with a learned potential, and not DFT (79 atoms): 26 s on one shared H100.", "rev-vdW-DF2 relaxation of a slab, 4 runs (72 to 79 atoms): 31 to 298 s each on 16 vCPUs (AMD EPYC).", "rev-vdW-DF2 single point on a slab, with a search for lower electronic states, 4 runs (72 to 79 atoms): 15 to 434 s each on 16 vCPUs (AMD EPYC, Intel Xeon).", "r²SCAN+rVV10 single point on a slab, with a search for lower electronic states, 2 runs (72 to 79 atoms): 108 to 287 s each on 16 vCPUs (AMD EPYC).", "optB88-vdW single point on a slab, with a search for lower electronic states, 2 runs (72 to 79 atoms): 43 to 88 s each on 16 vCPUs (AMD EPYC).", "RPBE single point on a slab, with a search for lower electronic states, 2 runs (72 to 79 atoms): 35 to 78 s each on 16 vCPUs (AMD EPYC, Intel Xeon).", "rev-vdW-DF2 force constants of an adsorbate by finite differences in the DFT code, 2 runs (79 atoms): 426 to 564 s each on 16 vCPUs (AMD EPYC)."]}